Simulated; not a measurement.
{"formula": "Bi2MgO6", "space_group": "P4_2/mnm", "property": "Seebeck coefficient against doping and temperature", "of": {"carriers": "electrons"}, "method": {"name": "Boltzmann equation at a constant relaxation time, on HSE06's bands with spin–orbit coupling, as our own script fitted them to its levels and r²SCAN's", "program": "The DFT code and BoltzTraP2 26.3.1", "known_error": "In our tests on five undoped semimetals at 300 K, it had the wrong sign in two, and missed the measured coefficients by 8 to 79 μV/K, while it gave another, Fe₂VAl, a false gap of about 1 eV. In our tests on 16 doped crystals with gaps under 1 eV in r²SCAN, it missed 66 measured coefficients by 20 μV/K in the median, and nine in ten by under 70. Our checks add no k-points between the lines that a note describes, so a value can occasionally be off by several times what they show, above all where many bands cross near an edge, as in a supercell."}, "notes": ["Each mass is that of one parabolic band with as many electrons and the same conductivity or Seebeck coefficient.", "The values without an axis are for grains of all orientations side by side.", "While one sign of carrier conducts, the coefficient depends on how the relaxation time changes with energy, and not on its length. The second set of values has scattering in proportion to the density of states, which in doped crystals missed measurements by more, nearly always falling short, and sometimes had the wrong sign.", "The highest power factor is sought among the dopings of 10¹⁷ to 10²¹ per cm³ that give the coefficient the carriers' own sign, and leave the Fermi level within 0.5 eV of the gap.", "Doping only moves the Fermi level in the static crystal's bands, which is crude at 10²¹ per cm³. Phonon drag and polarons are left out, and whether the crystal can be so doped or so heated isn't calculated.", "The remaining notes are on the crystal's structure and ground state.", "The ground state's two gaps alone don't show whether spin–orbit coupling has inverted the bands."], "caution": "The crystal's structure or ground state is in some doubt; see the notes after the results.", "structure": {"cell": {"a": 4.843, "c": 9.762}, "sites": [["Bi", "4e", 0, 0, 0.333], ["Mg", "2a", 0, 0, 0], ["O", "4f", 0.3035, 0.3035, 0], ["O", "8j", 0.3075, 0.3075, 0.3344]], "relaxed_in": "r²SCAN", "starting_structure": "a calculated one from the Materials Project"}, "values": {"net_doping_per_cm3": [1e+18, 1e+19, 1e+20, 1e+21], "seebeck_coefficient_microvolt_per_K": {"300 K": [-296, -124, -33, null], "600 K": [-388, -200, -65, null], "900 K": [-442, -251, -95, null]}, "seebeck_coefficient_with_scattering_by_density_of_states_microvolt_per_K": {"300 K": [-250, null, -15, null], "600 K": [-336, -152, -32, null], "900 K": [-387, -197, -51, null]}, "seebeck_coefficient_by_axis_microvolt_per_K": {"a": {"300 K": [-296, -124, -33, null], "600 K": [-388, -200, -65, null], "900 K": [-442, -251, -95, null]}, "c": {"300 K": [null, null, -33, null], "600 K": [-388, -200, -65, null], "900 K": [-443, -251, -95, null]}}, "conductivity_over_relaxation_time_1e18_per_ohm_m_s": {"300 K": [0.13, 1.2, 10, null], "600 K": [0.12, 1.2, 10, null], "900 K": [0.11, 1.1, 9.7, null]}, "conductivity_over_relaxation_time_by_axis_1e18_per_ohm_m_s": {"a": {"300 K": [0.12, 1.2, 9.6, null], "600 K": [0.11, 1.1, 9.4, null], "900 K": [0.11, 1.0, 9.2, null]}, "c": {"300 K": [null, 1.4, 11, null], "600 K": [0.13, 1.3, 11, null], "900 K": [0.13, 1.2, 11, null]}}, "undoped_seebeck_coefficient_microvolt_per_K": {"600 K": -750, "900 K": -526}, "undoped_seebeck_coefficient_with_scattering_by_density_of_states_microvolt_per_K": {"600 K": -926, "900 K": -618}, "undoped_seebeck_coefficient_by_axis_microvolt_per_K": {"a": {"600 K": -724, "900 K": -513}, "c": {"600 K": -797, "900 K": -551}}, "undoped_conductivity_over_relaxation_time_1e18_per_ohm_m_s": {"600 K": 0.00012, "900 K": 0.0079}, "undoped_conductivity_over_relaxation_time_by_axis_1e18_per_ohm_m_s": {"a": {"600 K": 0.00012, "900 K": 0.0075}, "c": {"600 K": 0.00013, "900 K": 0.0086}}, "undoped_carriers_of_each_sign_per_cm3": {"600 K": 910000000000000.0, "900 K": 6.3e+16}, "fermi_level_above_the_conduction_band_bottom_eV": {"300 K": [-0.02, 0.07, 0.32, null], "600 K": [-0.1, 0.04, 0.31, null], "900 K": [-0.2, -0.01, 0.3, null]}, "conductivity_mass_in_electron_masses": {"300 K": [0.22, 0.23, 0.28, null], "600 K": [0.24, 0.24, 0.28, null], "900 K": [0.25, 0.25, 0.29, null]}, "seebeck_mass_in_electron_masses": {"300 K": [0.21, 0.22, 0.24, null], "600 K": [0.22, 0.22, 0.24, null], "900 K": [0.23, 0.23, 0.24, null]}, "highest_power_factor_over_relaxation_time_1e10_W_per_m_K2_s": {"300 K": 1.9, "600 K": 5.2, "900 K": 9.3}, "doping_at_that_power_factor_per_cm3": {"300 K": 9e+18, "600 K": 3e+19, "900 K": 5e+19}, "seebeck_coefficient_at_that_power_factor_microvolt_per_K": {"300 K": -131, "600 K": -133, "900 K": -136}, "gap_of_these_bands_eV": 1.09}, "ground_state": {"method": "r²SCAN", "program": "dft", "energy_above_hull_meV_per_atom": 14, "magnetic_order": "none"}, "notes_on_the_results": {"notes": ["The bands are r²SCAN's, corrected by a fit to HSE06's own levels at 48 k-points. Near the edges the fit misses a point that is left out of it by about 7 meV, on average.", "The bands have a gap of 1.09 eV, against a gap of 0.14 eV in r²SCAN with spin–orbit coupling.", "Within 0.3 eV of their bottom, the conduction bands have minima at Γ (one valley).", "The sums count the calculated bands' states within 1.2 eV of the band edges, with BoltzTraP2's limit on the Fermi function's argument (fd._FD_XMAX) set to 60. For the second set, our script finds the mean squared velocity at each energy in bins of 0.005 meV, on up to eight randomly shifted k-meshes.", "BoltzTraP2 interpolated the bands from 199 k-points that symmetry leaves distinct, and misses further points near the edges by about 1 meV. The crystal's lattice planes lie up to 9.8 Å apart, so each k-point near a band edge was put on a line of 12 across the zone, at right angles to those planes. As a check, the sums were repeated with lines of half as many, and with a Fourier series that is smoother from one line to the next, each time with other random shifts. That changes the given tables of Seebeck coefficients and conductivities by 3% or less, with a coefficient's size taken as at least 86 μV/K and at most 500. Any that it changes by over 5%, or doesn't give, is null, as is an axis's coefficient wherever its conductivity is. So is any mass or power factor that rests on one, or itself changes by over 10%, or whose best doping isn't settled.", "The undoped values hang on the gap, and the coefficient above all on the assumption that electrons and holes have the same relaxation time. At 600 and 900 K they hold only for a perfect crystal, since a real one's defects can outnumber so few carriers. At 300 K so few carriers cross the gap that they aren't given.", "A Seebeck coefficient is also null where the Fermi level would lie over 0.5 eV beyond the gap, which wasn't calculated.", "The remaining notes are on the crystal's structure and ground state.", "In r²SCAN, a gap as narrow as this crystal's is often half the real one, or less."]}, "run_times": {"this_property": ["r²SCAN+SOC single point with band energies, 6 runs (18 atoms, 72 k-points): from 26 s (bands at 6 k-points) to 3.1 min (bands at 68 k-points) on 16 vCPUs, summing to 7.3 min.", "Gaussian-process model of a hybrid's correction to the bands, 4 runs: 1 to 3 s each on 4 vCPUs (AMD EPYC), summing to 8 s.", "HSE06+SOC single point with band energies, 3 runs (18 atoms, 16 k-points, light settings): from 5.8 min (bands at 12 k-points) to 9.8 min (bands at 18 k-points) on 16 vCPUs (AMD EPYC), summing to 22 min.", "BoltzTraP2, band interpolation and Boltzmann transport, 3 runs (18 atoms, 15 bands): from 14 s (136 irreducible k-points) to 15 s (199 irreducible k-points) on 4 vCPUs (AMD EPYC), summing to 44 s.", "BoltzTraP2, band interpolation and search for valleys (18 atoms, 15 bands, 70 irreducible k-points): 3 s on 4 vCPUs (AMD EPYC).", "Together these used 8.0 vCPU-hours."]}}